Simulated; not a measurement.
{"formula": "MgTiF5", "space_group": "C2/c", "property": "magnetic ordering temperature, exchange couplings and magnons", "method": {"name": "r²SCAN+U (U = 1.4 eV on Ti) fit to collinear orders' energies, with a classical Monte Carlo", "program": "The DFT code and UppASD 6.0.2", "known_error": "On oxides and fluorides with a U it was mostly too low, and came within a quarter of the measured ordering temperature for 7 of 9 in our first test but only 1 of 11 in a second, where it gave 0.1 to 2 times the measured one, and it was far too high for a ferromagnetic iodide."}, "notes": ["These values belong to the calculated collinear order, which may well not be the real one, and another order would have others.", "The couplings are from the energies of collinear orders, with the relaxed crystal held. 16 runs were made, in cells of up to 28 atoms. The k-meshes have 30 to 63 points.", "The model leaves out anisotropy, which can hold a collinear order against a small gain.", "The Curie–Weiss temperature is much rougher than an ordering temperature, and can have the wrong sign where couplings compete.", "A coupling's neighbours are the number of such pairs that an atom of its first site has, on average.", "With the same couplings, quantum spins S would have mean-field and Curie–Weiss temperatures (S + 1)/S times as large as these classical ones.", "With a U the couplings and magnons may still be too strong. Classical spins order too low, which can hide that in the temperature.", "The remaining notes are on the crystal's structure and ground state.", "In our tests on five chlorides and bromides, the gap in r²SCAN with a U was up to 1.5 eV too narrow. We have tested no fluoride, whose gap may be several eV too narrow.", "r²SCAN+U can choose the wrong magnetic order, or give one to a crystal that really has none.", "A U can give moments to a compound with one d electron that really has none, as it does the metal SrVO₃, and VO₂, whose ions really pair."], "caution": "Some of these results are doubtful; see the notes after them.", "values": {"neel_temperature_K": null, "mean_field_temperature_K": null, "curie_weiss_temperature_K": -1.1, "model_keeps_the_order": false, "magnon_bandwidth_meV": null, "mean_spins_with_what_they_induce_μB": {"Ti": 1.0}, "chief_couplings": [{"pair": "Ti–Ti", "distance_Å": 3.7, "neighbours": 2, "spins": "opposed", "J_meV": -0.2}, {"pair": "Ti–Ti", "distance_Å": 5.27, "neighbours": 6, "spins": "67% opposed", "J_meV": 0.01}, {"pair": "Ti–Ti", "distance_Å": 5.27, "neighbours": 2, "spins": "parallel", "J_meV": 0.0}, {"pair": "Ti–Ti", "distance_Å": 6.25, "neighbours": 2, "spins": "parallel", "J_meV": 0.02}, {"pair": "Ti–Ti", "distance_Å": 7.26, "neighbours": 4, "spins": "opposed", "J_meV": 0.0}, {"pair": "Ti–Ti", "distance_Å": 7.4, "neighbours": 2, "spins": "parallel", "J_meV": 0.0}]}, "structure": {"cell": {"a": 8.509, "b": 6.25, "c": 7.399, "beta": 115.95}, "sites": [["Mg", "4e", 0, 0.4729, 0.25], ["Ti", "4a", 0, 0, 0], ["F", "4e", 0, 0.1369, 0.25], ["F", "8f", 0.0202, 0.3094, 0.9509], ["F", "8f", 0.2466, 0.0364, 0.6354]], "relaxed_in": "r²SCAN+U (U = 1.4 eV on Ti)", "starting_structure": "a calculated one from the Alexandria database"}, "ground_state": {"method": "r²SCAN+U", "program": "dft", "energy_above_hull_meV_per_atom": 41, "magnetic_order": "antiferromagnetic", "kind_of_order_is_decided_in_this_method": false}, "notes_on_the_results": {"notes": ["They are fitted to E = −Σ J e·e over pairs of unit vectors, so a positive J favours parallel spins. There are 7 couplings, out to 7.4 Å, which take in those of longer bonds. The fit misses the energies by 0.00 meV per spin, where those energies span 0.45 meV per spin.", "All of one atom's couplings add up to: Ti +0.41 meV. In such a sum each counts as positive where it favours this order. In the model, parallel spins lie 0.34 meV per spin above this order, with the structure held.", "Cooled in UppASD, the model ends in another collinear order, 0.02 meV per spin below this order. That gain is 9.9% of the cooled state's energy. In that state the Ti–Ti pairs at 5.27 Å that are opposed in this order have a mean cosine of +1.00, and the Ti–Ti pairs at 5.27 Å that are parallel in this order have a mean cosine of −1.00.", "In a classical Monte Carlo (UppASD) the cooled state orders at 0.81 K, against 1.8 K in mean field. Since that state isn't the collinear order that was calculated, neither of its temperatures is given as a value.", "The remaining notes are on the crystal's structure and ground state.", "The magnetic order is undecided, since the lowest states are too close to rank with confidence.", "The gap depends on the order: in r²SCAN+U and on the same k-points, another state, with a net moment of 1.0 μB per formula unit, has a gap that is 0.20 eV narrower."]}, "run_times": {"this_property": ["r²SCAN+U single point, 15 runs (spin-polarised): from 6 s to 17 s (both of those: 28 atoms, 30 k-points) on 16 vCPUs, summing to 2.5 min.", "r²SCAN+U single point (14 atoms, 63 k-points, spin-polarised): 17 s on 4 vCPUs (Intel Xeon).", "UppASD, classical Heisenberg Monte Carlo temperature scan with the model's ground state (2 spins and 18 couplings per cell, supercells of some thousands of spins): 50 s on 16 vCPUs (AMD EPYC).", "Together these used 55 vCPU-minutes."]}}